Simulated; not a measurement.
{"formula": "TlNiCl3", "space_group": "P6_3/mmc", "property": "electric field gradients and quadrupole couplings", "method": {"name": "r²SCAN+U (U = 2.4 eV on Ni)", "program": "our DFT code", "known_error": "In our tests on 74 crystals, none a known magnet or with a U, 83 quadrupole couplings lay typically 10% from the measured ones, but small ones can be far off, and in four salts with nearly degenerate d orbitals Fe's Mössbauer splittings were mostly 1.6 to 3 times too large."}, "notes": ["The gradients are for atoms at rest. Vzz is the tensor's principal value of largest size. A coupling is the size of eQVzz/h, for the isotope's tabulated quadrupole moment Q (Stone, IAEA, INDC(NDS)-0833, 2021).", "Spin–orbit coupling is left out, which can move the gradients at and beside Tl. In our tests it moved some heavy elements' by next to nothing, and Bi's in Bi₂Se₃ by over half.", "The gradient at Ni is less sure than the known error says. In our repeats of gradients over 0.3 × 10²¹ V/m² that passed our other checks, our DFT code's and VASP's sizes differed by over a quarter at 17 of 48 sites of Ni and 12 of 44 of Ir, against 4% of all others.", "We haven't compared a gradient at Tl with measurement, so the known error doesn't cover it.", "The gradients are those of the magnetic state, whose order, uneven filling of the orbitals or slight distortion can give a site a gradient or an asymmetry that the structure's symmetry forbids. Where it makes a site's atoms differ, the largest is given. An NQR line leaves out the hyperfine field of that order, which would split it.", "The remaining notes are on the crystal's structure and ground state.", "In our tests on five chlorides and bromides, the gap in r²SCAN with a U was up to 1.5 eV too narrow.", "r²SCAN+U can choose the wrong magnetic order, or give one to a crystal that really has none."], "values": {"sites": {"Tl": {"Vzz_1e21_V_per_m2": 5.37, "asymmetry": 0.0}, "Ni": {"Vzz_1e21_V_per_m2": 0.199, "asymmetry": 0.1, "isotope": "61Ni", "quadrupole_coupling_size_MHz": 0.779, "highest_NQR_line_MHz": 0.39}, "Cl": {"Vzz_1e21_V_per_m2": -7.3, "asymmetry": 0.45, "Vzz_axis": "at right angles to c", "isotope": "35Cl", "quadrupole_coupling_size_MHz": 14.4, "highest_NQR_line_MHz": 7.45}}}, "structure": {"cell": {"a": 6.886, "c": 5.883}, "sites": [["Tl", "2c", "1/3", "2/3", 0.25], ["Ni", "2a", 0, 0, 0], ["Cl", "6h", 0.84, 0.68, 0.25]], "relaxed_in": "r²SCAN+U (U = 2.4 eV on Ni)", "starting_structure": "a calculated one from the Materials Project"}, "ground_state": {"method": "r²SCAN+U", "program": "our DFT code", "energy_above_hull_meV_per_atom": 0, "magnetic_order": "antiferromagnetic"}, "notes_on_the_results": {"notes": ["By Löwdin's projections, Cl's p orbital along the axis of Vzz holds 1.90 electrons, and the two across it 1.82 each on average. These counts move charge from anions to cations, so they compare only between sites with like neighbours, and to about 0.03 electron. In our tests an imbalance of under 0.2 electron followed the gradient poorly."]}, "run_times": {"this_property": ["Our DFT code, r²SCAN+U single point with electric field gradients (20 atoms, 126 k-points, spin-polarised): 22 s on 16 vCPUs (AMD EPYC).", "Our DFT code, r²SCAN+U single point (20 atoms, 126 k-points, spin-polarised): 43 s on 16 vCPUs (Intel Xeon).", "Together these used 17 vCPU-minutes."]}}